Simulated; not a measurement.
{"formula": "MoAs4", "space_group": "C2/c", "property": "orbital make-up of the electronic states", "method": {"name": "r²SCAN, with Löwdin's projections of the states", "program": "our DFT code", "known_error": "In our tests on 61 crystals, our DFT code and VASP agreed within 0.05 eV on a centre and 1 point on a share nine times in ten, but another choice of orbitals often changes a share by 10 to 60% of itself, and typically moves a centre by 0.1 eV, or by 0.3 for an early metal's d and 0.7 for a metal's p."}, "notes": ["Our DFT code projects the states on free atoms' orbitals, made orthogonal by Löwdin's method, and our own script averages over energy, so counts and shares are approximate.", "A shell's centre is the mean energy of the middle 80% of its filled states, over all its element's atoms, and its marks are the means around their 10% and 90% points. Its count includes its share of the bonds, so a formally empty shell has one too.", "Energies are from the Fermi level, and states are counted down to −17 eV. A shell may have gaps between its marks, so its centre is a mean and needn't be a level. Weight in a distant band can pull a mark far out, and the centre too.", "Densities of states are of both spins, and are converged to about 5%, except beside narrow peaks and in dips. Those at the Fermi level are averaged over about 0.1 eV, so beside a steep edge they take in its tail.", "The rest of the states lies in shells that aren't named, such as most elements' outer s, or in no orbital, as between the atoms. Most metals' empty p shells aren't projected on, so their neighbours' counts and shares take in part of that weight."], "structure": {"cell": {"a": 5.749, "b": 11.87, "c": 6.181, "beta": 110.25}, "sites": [["Mo", "4e", 0, 0.0559, 0.25], ["As", "8f", 0.2248, 0.2832, 0.8071], ["As", "8f", 0.2289, 0.4106, 0.3256]], "relaxed_in": "r²SCAN", "starting_structure": "a calculated one from the Alexandria database"}, "values": {"filled_shells": {"Mo 4d": {"electrons_per_atom": 5.6, "centre_eV": -2.64, "lower_mark_eV": -6.7, "upper_mark_eV": -0.8}, "As 4s": {"electrons_per_atom": 1.6, "centre_eV": -11.95, "lower_mark_eV": -14.9, "upper_mark_eV": -7.2}, "As 4p": {"electrons_per_atom": 3.3, "centre_eV": -4.47, "lower_mark_eV": -9.4, "upper_mark_eV": -2.0}}, "states_at_the_fermi_level_per_eV_per_atom": 0.14, "mean_states_per_eV_per_atom_in_ranges_from_the_fermi_level": {"−1.5 to 0 eV": 0.34, "−0.3 to 0 eV": 0.1, "0 to 0.3 eV": 0.25, "0 to 1.5 eV": 0.54}, "shares_at_the_fermi_level_percent": {"Mo 4d": 57, "As 4p": 30, "As 4s": 9, "the rest": 3}, "states_at_the_fermi_level_per_eV_per_atom_of_its_element": {"Mo 4d": 0.4, "As 4s": 0.016, "As 4p": 0.053}}, "ground_state": {"method": "r²SCAN", "program": "our DFT code", "energy_above_hull_meV_per_atom": 66, "magnetic_order": "none"}, "notes_on_the_results": {"notes": ["Within 1.5 eV of the Fermi level the density of states, per eV and atom and averaged over about 0.1 eV, is highest (0.71) at +1.30 eV. Within 1.5 eV of the Fermi level it is lowest (0.096) at −0.15 eV."]}, "run_times": {"this_property": ["Our DFT code, r²SCAN single point with density of states (10 atoms, 294 k-points, 2,352-point k-mesh for the density of states): 44 s on 16 vCPUs (AMD EPYC)."]}}